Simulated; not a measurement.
{"formula": "BaSn2Ge2", "space_group": "I4/mmm", "property": "relaxed structure and formation energy", "method": {"name": "r²SCAN", "program": "dft", "known_error": "On alloys and other crystals with few anions or none in our tests, it missed measured formation enthalpies by 0.05 eV per atom and volumes by 1.5% on average."}, "notes": ["The values with spin–orbit coupling rest on a further run, with no atom moved. All the others leave it out.", "The hull is built from a list of measured and predicted phases of these elements, in the same method. Most of those were relaxed by a learned potential and then loosely by DFT, which in a few left the potential's cell as it was.", "The states at the Fermi level are averaged over about 0.1 eV.", "The formation energy is relative to bcc Ba, grey Sn and diamond Ge.", "Our list of phases has no other structure of this formula, so none was compared.", "r²SCAN puts grey tin, the reference for Sn, about 0.1 eV per atom too far below white tin, the metal (against the real difference in Mehl et al., arXiv:2010.07168). So a metal's formation energy can be about 0.1 eV too high for each Sn atom, as our fit to measured intermetallics also finds, with a wide scatter. That changes its energy above the hull only where elemental Sn is a competing phase."], "caution": "Some of these results are doubtful; see the notes after them.", "values": {"formation_energy_eV_per_atom": -0.257, "energy_above_hull_meV_per_atom": 161, "cohesive_energy_eV_per_atom": 3.52, "band_gap_eV": 0.0, "states_at_fermi_level_per_eV_per_atom": 0.35, "unenhanced_sommerfeld_coefficient_mJ_per_K2_per_mol_of_atoms": 0.83, "density_g_per_cm3": 6.04, "volume_Å3_per_atom": 28.61, "magnetic_order": "none", "formation_energy_with_spin_orbit_eV_per_atom": -0.256, "band_gap_with_spin_orbit_eV": 0.0, "states_at_fermi_level_with_spin_orbit_per_eV_per_atom": 0.35, "dimensions_of_bonding": 3, "is_polar": false, "nearest_neighbours_Å": {"Ge–Ge": 2.8, "Sn–Ge": 2.89, "Ba–Sn": 3.78}, "neighbours": {"Ba": "8 Sn at 3.78 Å and 8 Ge at 3.83 Å [2 more Ge at 4.22 Å]", "Sn": "4 Ge at 2.89 Å, 4 Sn at 3.57 Å and 4 Ba at 3.78 Å", "Ge": "1 Ge at 2.80 Å, 4 Sn at 2.89 Å and 4 Ba at 3.83 Å [1 more Ba at 4.22 Å]"}, "lowest_mixture_of_other_formulas": [{"formula": "BaSn2", "space_group": "P-3m1", "share_of_atoms": 0.6, "formation_energy_eV_per_atom": -0.696, "structure_is_from": "the Materials Project"}, {"formula": "Ge", "share_of_atoms": 0.4}], "energy_above_that_mixture_meV_per_atom": 161}, "structure": {"cell": {"a": 5.044, "c": 11.244}, "sites": [["Ba", "2a", 0, 0, 0], ["Sn", "4d", 0, 0.5, 0.25], ["Ge", "4e", 0, 0, 0.3757]], "relaxed_in": "r²SCAN", "before_relaxation": {"source": "a calculated one from the Alexandria database", "space_group": "I4/mmm", "cell": {"a": 5.058, "c": 11.425}, "sites": [["Ba", "2a", 0, 0, 0], ["Sn", "4d", 0, 0.5, 0.25], ["Ge", "4e", 0, 0, 0.3784]]}}, "notes_on_the_results": {"notes": ["DFT reaches this structure both by itself and after a learned potential has taken the relaxation's first steps. No distortion of lower symmetry was looked for, except any that an order of spins or orbitals brings, so the crystal may be unstable against one.", "In a separate calculation of its elastic constants at 0 K, a strain lowered the structure's energy, so it came out mechanically unstable. These values are for it undistorted.", "No moments survive from a start with parallel spins."]}, "run_times": {"relaxation_and_ground_state": ["The learned potential PET-MAD, first guess at the structure, which DFT may not use (5 atoms): 11 s on 4 vCPUs (Intel Xeon).", "r²SCAN single point, 5 runs (5 atoms): from 5 s (243 k-points, light settings) to 12 s (243 k-points, spin-polarised, light settings) on 4 vCPUs, summing to 44 s.", "r²SCAN relaxation, 4 runs (5 atoms): from 7 s (147 k-points, 3 steps) to 66 s (245 k-points, 8 steps) on 4 vCPUs, summing to 2.2 min.", "r²SCAN single point with band energies (5 atoms, 400 k-points, bands at 153 k-points): 11 s on 4 vCPUs (AMD EPYC).", "r²SCAN single point with density of states (5 atoms, 147 k-points, 1,176-point k-mesh for the density of states): 6 s on 4 vCPUs (AMD EPYC).", "r²SCAN+SOC single point with density of states (5 atoms, 147 k-points, 1,176-point k-mesh for the density of states): 18 s on 16 vCPUs (AMD EPYC).", "Together these used 19 vCPU-minutes."]}}